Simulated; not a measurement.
{"film": "amorphous In–Ga–Zn oxide (In:Ga:Zn = 3:1:2)", "defect": "a doubly ionised oxygen vacancy", "series": "Oxygen vacancies in whole cells of amorphous In–Ga–Zn oxides, from film to film", "method": "Plane-wave PAW DFT in our DFT code, at the one k-point (¼, ¼, ¼) and at the film's own fixed lattice. r²SCAN found the structures, with the middle of a smooth cutoff at 330 eV in the searches and then at 540 eV. HSE06, DD-PBE0 and HISS are single points at those structures, at 510 eV. DD-PBE0 has 1/ε∞ = 0.26 of exact exchange, by the film's calculated ε∞, and HISS is a double range-separated hybrid. An even number of electrons was relaxed without spin, and then tested for a lower magnetic state in r²SCAN, but not in the hybrids. \"HSE06, relaxed\" has each structure converged again in HSE06. The search alone was at the k-point (½, ½, ½). A site is named by the metals about its O in the perfect film. A vacancy's site is the O's place that is left over when all O are matched to those by the least movement. The vacancy was relaxed at every O, and again with each near O halfway into it. Further starts came from a learned potential, which relaxed nine hard shakes at every O, and annealed the 16 lowest sites for 16 ps at up to 900 K. The neutral vacancy was relaxed at every O and about the lowest ionised forms, with metals drawn together, but had no anneal of its own, which may raise the level. A neutral form counts only if it keeps its electrons, though one that gives them to the conduction band may lie lower. A minimum or a hop wasn't kept if its atoms that move over 0.5 Å (16 or more, for a neutral form) form a chain across the cell, and so join their own images. A glass can relax for good when it's disturbed. So at low or limiting minima the defect was undone and the film relaxed, and any gain of over 0.05 eV was added back there, and at each minimum that is nearer to that film than to the first. That test can miss a gain, so a low site may still owe some of its depth to one. It can also find a gain that a form hadn't taken, which puts that form too high. A vacancy's O was put back in its own place and in other holes, 24 of them for the lowest sites. A minimum's chain across the cell was counted from the first film. But once the search had ended, up to two refused minima of charge +2 were tested further, if they lay over 0.05 eV under the lowest and had no chain as counted from a film that had relaxed for good. Each was kept if it stayed that low after more tests for a gain, and also after allowing for its change against plain vacancies in a cell four times as large. A gain that those tests found was also added back at any kept minimum that is nearer to its film than to every earlier one. The table's energies are r²SCAN single points at 540 eV on the search's structures. An O's lowest minimum may also be one that the search for hops came upon, and the low sites were searched hardest. The cell's lowest were relaxed again at 540 eV. A linear fit of ours, of the hybrids' energies to interatomic distances, then picked any further minima of charge +2 that a hybrid might put under the lowest, and up to three of those were converged too. One was passed over if it lay in another relaxed film, or if its own or a neighbour's undoing showed a gain in r²SCAN, or by that fit one of over half its depth in a hybrid. No value is the fit's. A formation energy has the Fermi level at the same method's conduction edge, with the atoms at rest, counts O from ½O₂ and H from ½H₂, and has Kumagai and Oba's correction for a charge's images, as the mean over the cell's converged structures at that charge. The level is the Fermi level at which the lowest forms that were found at the two charges tie, wherever they lie in the cell. It's counted from that edge, so one in the gap is negative. Lengths, charges and harmonic wavenumbers are r²SCAN's. In, Ga and Zn count as bonded to O within 2.65, 2.35 and 2.5 Å, and to H within 2.45, 2.2 and 2.25. A bond to O is broken or made if it passes that by 0.15 Å on both sides.", "film's_making": "The film is modelled by 7 cubic, periodic and stoichiometric cells of 168 atoms, with no surface and no hydrogen of their own. A learned potential cooled each from a melt, at 10 K/ps from 1,900 to 700 K, at no pressure. 1 more of this film's cells was dropped for beginning to crystallise. r²SCAN relaxed the cells to zero pressure, though a cube keeps a shear stress of about 1 GPa, and aged them: it put a vacancy (neutral, and +2) or a proton at each O, or a hydride beside each metal atom, relaxed, undid that and relaxed again, and kept any form that was over 0.04 eV lower with no O–O or metal–metal bond. A wider search can still find lower ones. A sputtered or ALD film isn't made so, and its structure may differ.", "known_errors": "In six cells of different compositions, r²SCAN's search for the ionised vacancy went on with more starts at every O, about 65% more hops and a longer anneal at 1,000 K, which lowered the lowest site in two, by 0.05 and 0.15 eV (2 and 10% of the long-range barrier). None of those cells was of lowered density. A minimum that is nearer to several relaxed films than to the first takes the greatest of their gains, which may be too much. At the search's own sites every method takes r²SCAN's gain, which the lowest has in about a third of the cells. Some of a site's depth in a hybrid may be a gain of the film's that r²SCAN lacks. The remaining tests were of defects at single sites in such films. Forms in five compositions were relaxed again in cells eight times as large, in r²SCAN at the lower cutoff and with no new search. Some bare vacancies then gave their electrons to the band, and fell by 0.4 to 1.5 eV (30% of r²SCAN's gap or more), so the small cell can hold forms that a film wouldn't. They were all three neutral ones whose filled level lay within 0.3 eV of the conduction edge, three of 13 from there to 0.7, and seven of nine at +1 within 0.6, but none of 13 deeper forms. With electrons kept at the defect, 39 levels moved by 0.05 eV (root mean square; 4% of that gap), and 81 formation energies by 0.06, but 20 others, in which more than five atoms move over 0.5 Å, by 0.18 (15%). At the same structures, 16 r²SCAN levels differed in VASP by 0.04 eV, and 40 formation energies by 0.07 (root mean squares; 3 and 5% of the gap). From each method's conduction edge, 29 levels lay on average 0.57 eV higher in r²SCAN than in the RPA with G₀W₀'s edge, and 0.40 higher in HSE06 (19 and 14% of G₀W₀'s gap). DD-PBE0's and HISS's differed from the RPA's by 2 and 5% of it (root mean squares), though their gaps are 17% wider.", "lab_check": "We found no measured thermodynamic level or formation energy of this defect in an amorphous film, so those and their trends with composition are unchecked. In crystalline ZnO, each method makes the vacancy deep, with no stable +1 charge, as is observed. Its filled level's depth there was 32% (1.0 eV) less than its absorption peak's energy in HSE06, which misses our bar of 0.8 eV, and 9 to 11% less in DD-PBE0 and HISS. With no bar set, 53 neutral vacancies' filled levels in amorphous InGaZnO₄ were compared with the mean optical depths of states in two sorts of transistor, which were put down to vacancies only by comparison with DFT. On average HSE06's were 17 and 31% too shallow, DD-PBE0's 36 and 13% too deep, and HISS's within 15%. HSE06's gap of amorphous InGaZnO₄ is 21% under measured ones, and DD-PBE0's and HISS's are 8 to 9% over.", "cell": {"name": "cell 5", "atoms": "In36 Ga12 Zn24 O96", "side_Å": 13.01, "film's_density_g/cm³": 6.19, "defects_per_cm³": "5e+20"}, "table_in_r²SCAN": {"columns": "the O that was taken out and its metals; after a plain relaxation, the O whose place is vacant, the furthest move of an atom in Å and the energy; and the energy of the lowest minimum that was found with the first O's place vacant. Energies are in eV, over the table's lowest.", "rows": ["72 In3Zn 72 0.7 2.54 2.54", "73 InGa2 73 1.1 1.77 1.77", "74 In2Zn2 74 0.7 1.79 1.80", "75 In3Zn 75 1.1 1.19 1.18", "76 In2Zn 76 1.0 1.49 0.88", "77 In3Zn 77 0.6 1.46 1.12", "78 In2Zn2 78 1.4 0.40 0.00", "79 InZn3 79 0.6 0.99 0.97", "80 InGaZn2 80 0.8 0.77 0.66", "81 In2Zn2 81 1.5 0.35 0.23", "82 In3 82 0.9 1.07 0.58", "83 In3Zn 83 0.8 1.46 1.24", "84 In3Zn 84 1.1 1.24 1.24", "85 InGaZn2 85 0.7 0.20 0.11", "86 In4 86 0.7 2.64 2.25", "87 InZn3 87 0.9 2.29 2.11", "88 In3 88 0.9 1.36 1.16", "89 GaZn2 160 3.1 0.60 2.85", "90 InZn2 110 1.9 1.40 none", "91 In2GaZn 91 0.8 0.79 0.58", "92 In2Ga 92 1.4 1.42 0.75", "93 In2Zn 93 1.5 1.28 0.88", "94 In3Zn 94 0.5 1.62 1.59", "95 In2Zn2 95 0.6 2.45 2.22", "96 In3Ga 96 0.8 1.76 0.53", "97 In2GaZn 97 0.7 1.17 1.02", "98 InGaZn 98 1.0 1.11 1.11", "99 In3 99 0.8 1.94 1.94", "100 GaZn3 100 1.2 1.00 0.91", "101 InZn3 101 1.1 0.52 0.52", "102 InZn2 102 0.9 2.08 1.64", "103 In2Zn2 103 0.8 1.63 1.63", "104 InGaZn 104 1.2 0.11 0.05", "105 InGaZn2 105 1.0 0.56 0.37", "106 In2Ga 106 1.4 0.82 0.82", "107 In2Ga 107 0.7 1.42 1.11", "108 In2Zn2 108 0.9 2.17 2.17", "109 In2Ga 109 1.0 0.05 0.05", "110 InGaZn 110 0.8 1.33 1.00", "112 Ga2Zn2 112 0.7 2.82 2.82", "113 In3Zn 113 1.0 0.83 0.40", "114 InGaZn 114 0.8 1.42 1.37", "115 In3 115 0.6 2.39 2.39", "116 In3 116 1.1 1.85 1.85", "117 GaZn3 117 0.8 3.27 3.27", "118 In2Zn 118 0.9 0.76 0.42", "119 InGaZn 119 0.9 1.44 1.39", "120 In2Ga 120 1.1 1.52 1.36", "121 In2Zn 121 0.9 1.67 1.67", "122 InGaZn 122 1.1 1.66 1.66", "123 In3Ga 123 1.1 1.00 1.00", "124 InGaZn 124 0.8 0.33 0.33", "125 In2GaZn 96 1.8 1.62 1.91", "126 In3Zn 126 0.8 0.87 0.85", "127 In3 127 1.6 1.09 1.00", "128 In2Zn2 128 1.0 1.76 1.76", "129 In2Zn 129 0.7 0.72 0.37", "130 InGaZn 130 0.7 1.64 1.30", "131 In3Zn 131 0.6 1.38 0.83", "132 In4 83 1.5 1.52 1.38", "133 InGaZn 133 0.5 1.97 1.54", "134 In3Zn 134 1.0 0.72 0.48", "135 In2GaZn 135 1.2 0.63 0.50", "136 In2Ga2 136 0.9 1.08 0.74", "137 In2Zn2 137 0.7 2.40 2.40", "138 InGaZn 138 1.1 2.37 2.37", "139 In2Ga 139 0.8 0.60 0.37", "140 In2Ga 140 1.3 1.07 1.07", "141 In3Zn 141 0.6 1.61 1.40", "142 InGaZn 142 1.0 0.97 0.76", "143 In3 143 0.9 1.23 1.23", "144 In2Zn 144 0.9 1.92 1.68", "145 In3Ga 145 0.7 1.20 0.76", "146 In3Zn 146 1.0 1.39 1.39", "147 In2GaZn 91 1.8 0.78 none", "148 InGaZn2 148 0.7 0.36 0.33", "149 InGaZn 149 0.7 1.05 0.84", "150 InZn2 150 0.8 1.46 1.38", "151 In2Zn2 151 0.9 1.78 1.60", "152 In4 152 0.8 2.50 1.54", "153 InGaZn 153 1.2 2.08 2.07", "154 In2GaZn 85 2.3 0.26 1.16", "155 In2Ga 131 2.1 1.92 none", "156 In3 156 0.9 0.78 0.50", "157 In3Ga 157 1.2 1.46 1.46", "158 InGaZn2 158 0.7 2.51 2.51", "159 In2Ga 159 1.2 1.28 1.28", "160 In2Zn2 160 0.6 0.60 0.56", "161 In2Zn2 161 1.1 2.00 1.58", "162 In3Zn 162 0.5 1.40 0.76", "163 In2GaZn 163 1.0 1.23 1.23", "164 In2Ga 78 1.9 1.48 none", "165 InGaZn2 165 1.5 1.69 1.67", "166 InZn2 166 0.8 1.20 1.18", "167 In2Ga 167 0.8 2.07 2.07"], "after_a_plain_relaxation": {"mean_eV": 1.38, "standard_deviation_eV": 0.65, "mean_by_metals_eV": {"In2GaZn": "0.92 at 7 sites", "InGaZn2": "1.01 at 6 sites", "In2Ga": "1.24 at 11 sites", "InZn3": "1.27 at 3 sites", "In2Zn": "1.31 at 6 sites", "InGaZn": "1.34 at 13 sites", "In3Ga": "1.36 at 4 sites", "In3Zn": "1.36 at 13 sites", "In3": "1.46 at 8 sites", "InZn2": "1.53 at 4 sites", "In2Zn2": "1.57 at 11 sites", "In4": "2.22 at 3 sites"}}}, "O_whose_plain_relaxation_failed_or_spanned_the_cell": {"In2Zn": 1}, "cell's_gap_eV": {"r²SCAN": 1.22, "HSE06": 2.31, "DD-PBE0": 3.1, "HISS": 3.22, "HSE06, relaxed": 2.38}, "lowest_at_charge_+2": [{"site": "O 78 (In2Zn2)", "its_metals_in_the_perfect_film_(and_how_many_O_each_has)": "Zn at 1.93 Å (4 O), Zn at 1.96 Å (4 O), In at 2.10 Å (5 O), In at 2.32 Å (6 O)", "film's_change": {"furthest_move": "In by 1.29 Å", "move_over_0.5_Å": "4 In, 13 O, 3 Zn and 4 Ga", "bonds_broken": "4 In–O, 3 Ga–O and 4 Zn–O", "bonds_made": "7 In–O, 2 Ga–O and 5 Zn–O"}, "atoms_within_3.5_Å_xyz": "O -0.45 0.97 1.21; Zn 1.30 -0.16 1.23; O -1.57 -0.26 -0.90; Zn -0.32 -1.78 -0.58; In -0.57 1.60 -0.89; O 2.45 0.43 -0.14; In -2.14 -0.34 1.23; O 0.86 -2.13 1.02; O 0.81 1.09 -2.31; O -1.84 -2.33 0.66; O 1.61 0.49 3.05; O -1.33 -0.65 3.17", "formation_energy_eV": {"r²SCAN": 1.68, "HSE06": 1.9, "DD-PBE0": 2.59, "HISS": 2.85, "HSE06, relaxed": 1.91}}, {"site": "O 104 (InGaZn)", "its_metals_in_the_perfect_film_(and_how_many_O_each_has)": "Ga at 1.87 Å (5 O), Zn at 1.92 Å (4 O), In at 2.09 Å (5 O)", "film's_change": {"furthest_move": "O by 1.25 Å", "move_over_0.5_Å": "6 O, 1 Zn and 2 In", "bonds_broken": "2 In–O and 3 Zn–O", "bonds_made": "6 In–O and 3 Zn–O"}, "atoms_within_3.5_Å_xyz": "O 0.19 1.68 -0.17; Ga 1.76 0.89 0.18; O 1.78 -0.94 0.40; Zn 0.26 -2.19 0.32; In -1.80 1.21 0.66; O -2.11 -0.35 1.97; O -2.95 -0.19 -0.67; O -0.75 0.56 -2.92; In -0.41 2.39 -1.99; Zn 2.45 -1.29 -1.49; O 0.93 -2.57 -1.59; O -1.56 -2.75 0.07; O 2.02 1.93 1.68; O 2.92 0.81 -1.28; O -0.71 2.40 2.27; O -2.21 2.43 -0.94; O 1.15 -0.81 3.15", "formation_energy_eV": {"r²SCAN": 1.72, "HSE06": 2.11, "DD-PBE0": 2.82, "HISS": 3.26, "HSE06, relaxed": 2.17}}], "lowest_at_charge_0,_from_216_starts": [{"site": "O 102 (InZn2)", "trapped_electrons": {"of_the_highest_filled_level": "In with 3 O has 16% (and gains 0.73 e), Zn with 3 O has 12% (and gains 0.33 e), Zn with 3 O has 6% (and gains 0.17 e)", "closest_of_those_metals": "In–Zn at 2.66 Å, against 3.27 in the perfect film"}, "film's_change": {"furthest_move": "O by 0.54 Å", "move_over_0.5_Å": "1 O and 1 In", "bonds_broken": "1 In–O", "bonds_made": "1 Zn–O"}, "atoms_within_3.5_Å_xyz": "In -0.09 -1.43 -0.36; Zn -1.32 0.73 0.59; Zn 1.09 0.98 -1.23; O 2.69 0.03 -0.92; O -1.68 2.35 -0.42; O 1.17 2.77 -0.63; O 1.61 -2.48 -0.99; O -0.09 -2.91 1.19; O -1.31 1.62 2.44; O -1.54 -2.27 -1.67; O -3.21 0.03 0.32; O 0.64 1.23 -3.07; O 0.57 -0.54 3.33", "formation_energy_eV": {"r²SCAN": 2.52, "HSE06": 2.4, "DD-PBE0": 2.43, "HISS": 2.86, "HSE06, relaxed": 2.39}}, {"site": "O 92 (In2Ga)", "trapped_electrons": {"of_the_highest_filled_level": "In with 4 O has 16% (and gains 0.57 e), In with 4 O has 16% (and gains 0.49 e)", "closest_of_those_metals": "In–In at 2.82 Å, against 3.50 in the perfect film"}, "film's_change": {"furthest_move": "O by 0.78 Å", "move_over_0.5_Å": "3 O and 1 In", "bonds_broken": "1 Zn–O", "bonds_made": "1 In–O and 1 Ga–O"}, "atoms_within_3.5_Å_xyz": "In 0.02 -1.16 0.98; In -1.91 0.25 -0.50; Ga 1.55 0.73 -1.17; O 2.14 -0.23 0.31; O 0.04 1.60 -1.94; O -1.49 2.35 0.33; O 1.25 2.41 1.06; Ga -0.42 2.24 1.90; O 1.54 -0.46 -2.64; O -0.15 -3.15 0.18; O 1.30 -1.43 2.56; O -1.55 -1.72 2.27; O -1.98 -1.08 -2.35; O -0.22 1.02 3.28", "formation_energy_eV": {"r²SCAN": 2.65, "HSE06": 2.56, "DD-PBE0": 2.6, "HISS": 3.08, "HSE06, relaxed": 2.54}}], "level_(+2/0)_from_the_conduction_edge_eV": {"r²SCAN": 0.42, "HSE06": 0.25, "DD-PBE0": -0.08, "HISS": 0.0, "HSE06, relaxed": 0.24}, "methods_agree_on_its_sign": false, "notes": ["The defect was undone at 42 minima of charge +2, and the film gained under 0.05 eV at each."], "run_times": ["rough r²SCAN relaxations of a search, in our DFT code, 115 runs (167 atoms): 105 to 3,671 s each on 4 vCPUs (AMD EPYC, Intel Xeon).", "relaxations with a learned potential, and not DFT, 2 runs (167 atoms): 77 to 89 s each on one shared H100.", "anneals by molecular dynamics, and relaxations with a learned potential, and not DFT, 2 runs (167 atoms): 137 to 140 s each on one shared H100.", "r²SCAN single points at the search's sites, with the search for lower states, in our DFT code, 7 runs (167 atoms): 2,147 to 9,387 s each on 8 vCPUs (AMD EPYC, Intel Xeon).", "r²SCAN relaxation and single point, in our DFT code, 9 runs (167 to 168 atoms): 157 to 847 s each on 8 vCPUs (AMD EPYC, Intel Xeon).", "single points in HSE06, DD-PBE0, HISS, with the search for lower states, in our DFT code, 9 runs (167 atoms): 41 to 62 s each on one H100.", "HSE06 relaxation and single point, in our DFT code, 4 runs (167 atoms): 22 to 30 s each on one H100.", "single points in HSE06, DD-PBE0, HISS, with the search for lower states, in our DFT code (168 atoms): 47 s on one H200.", "HSE06 relaxation and single point, in our DFT code (168 atoms): 25 s on one H200.", "rough r²SCAN relaxations of a search, in our DFT code (168 atoms): 72 s on 8 vCPUs (AMD EPYC).", "single points in r²SCAN, HSE06, DD-PBE0, HISS, with the search for lower states, in our DFT code (168 atoms): 123 s on one H200.", "single points in HSE06, with the search for lower states, in our DFT code (168 atoms): 37 s on one H200.", "single points in HSE06, DD-PBE0, HISS, with the search for lower states, in our DFT code, 9 runs (167 atoms): 655 to 1,267 s each on 16 vCPUs (AMD EPYC, Intel Xeon).", "HSE06 relaxation and single point, in our DFT code, 4 runs (167 atoms): 357 to 810 s each on 16 vCPUs (AMD EPYC, Intel Xeon).", "the whole cell's rough r²SCAN force constants, by finite differences, in our DFT code, 11 runs (167 atoms): 6,092 to 8,813 s each on 4 vCPUs (AMD EPYC).", "the whole cell's rough r²SCAN force constants, by finite differences, in our DFT code, 5 runs (167 atoms): 129 to 147 s each on one H100.", "r²SCAN saddle search and single point, in our DFT code, 10 runs (167 atoms): 183 to 630 s each on 8 vCPUs (AMD EPYC, Intel Xeon).", "HSE06 saddle search and single point, in our DFT code, 4 runs (167 atoms): 697 to 1,431 s each on 16 vCPUs (AMD EPYC).", "HSE06 saddle search and single point, in our DFT code, 4 runs (167 atoms): 33 to 40 s each on one H100.", "the molecule O₂ in each method, in our DFT code (2 atoms): 46 s on one H200."]}